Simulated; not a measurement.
{"formula": "Y6Ag5Sn", "space_group": "Immm", "property": "Mössbauer parameters", "of": {"nucleus": "119Sn"}, "method": {"name": "r²SCAN", "program": "dft", "known_error": "In our tests its isomer shifts missed 27 measured ones by 0.12 mm/s on average, and its splittings were typically a quarter off, and too large for tin(II)."}, "notes": ["The parameters are for atoms at rest. Velocities are for the γ ray of 23.87 keV. The splitting has the sign of eQVzz, for the excited level's tabulated quadrupole moment Q of −132 mb (Stone, IAEA, INDC(NDS)-0833, 2021).", "The isomer shift is against CaSnO₃ or SnO₂, from the density at the nucleus by a straight line that is fitted to the measured shifts of 27 sites. How well it ranks similar crystals hasn't been tested.", "Spin–orbit coupling is left out, which can move the gradients at and beside Sn. In our tests it moved some heavy elements' by next to nothing, and Bi's in Bi₂Se₃ by over half."], "values": {"sites": {"Sn": {"isomer_shift_mm_per_s": 1.85, "quadrupole_splitting_mm_per_s": -0.17, "Vzz_1e21_V_per_m2": 2.09, "asymmetry": 0.02, "Vzz_axis": "along c"}}}, "structure": {"cell": {"a": 5.15, "b": 7.322, "c": 15.522}, "sites": [["Y", "4g", 0, 0.2435, 0], ["Y", "8l", 0, 0.2538, 0.3309], ["Ag", "2b", 0, 0.5, 0.5], ["Ag", "4i", 0, 0, 0.1657], ["Ag", "4j", 0.5, 0, 0.3305], ["Sn", "2c", 0.5, 0.5, 0]], "relaxed_in": "r²SCAN", "starting_structure": "a calculated one from the Alexandria database"}, "ground_state": {"method": "r²SCAN", "program": "dft", "energy_above_hull_meV_per_atom": 33, "magnetic_order": "none"}, "notes_on_the_results": {"notes": ["By Löwdin's projections, Sn's valence shell holds 1.38 s and 3.44 p electrons, of which the p orbital along the axis of Vzz holds 1.14 electrons, and the two across it 1.15 each on average. These counts move charge from anions to cations, so they compare only between sites with like neighbours, and to about 0.03 electron. In our tests an imbalance of under 0.2 electron followed the gradient poorly. In a few test crystals an s electron was worth about +3.6 mm/s of shift, and a p electron −0.4."]}, "run_times": {"this_property": ["r²SCAN single point with electric field gradients, 2 runs (12 atoms): 7 s (320 k-points) and 17 s (648 k-points) on 16 vCPUs (AMD EPYC).", "r²SCAN single point (12 atoms, 320 k-points): 14 s on 16 vCPUs (AMD EPYC).", "Together these used 10 vCPU-minutes."]}}